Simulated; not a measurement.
{"formula": "K3Sr2RhO6", "space_group": "C2/m", "property": "refractive index and optical absorption", "method": {"name": "r²SCAN by independent particles, moved to HSE06's gap, without excitons, local fields, phonons or spin–orbit coupling", "program": "dft", "known_error": "We have no test on magnets, and in our tests on 54 other crystals with direct gaps over 1.2 eV, it missed the refractive index measured below the gap by 3% on average."}, "notes": ["The onsets share the error of HSE06's gap. In our one test on a magnet of a 4d or 5d metal HSE06's gap was about 2 eV wider than the measured one, and in 44 magnetic insulators of 3d metals it missed by 0.7 eV on average.", "The remaining notes are on the crystal's structure and ground state.", "r²SCAN can choose the wrong magnetic order, or give one to a crystal that really has none."], "caution": "Some of these results are doubtful; see the notes after them.", "values": {"refractive_index_at_long_wavelengths": 2.23, "electronic_permittivity": 4.97, "refractive_index_at_589_nm": 1.79, "refractive_index_at_589_nm_by_polarisation": {"along b": 0.93, "at 3° from a": 1.81, "nearly perpendicular to the ab plane": 2.32}, "birefringence_at_long_wavelengths": 0.331, "birefringence_at_589_nm": 1.39, "abbe_number": null, "onset_of_direct_absorption_at_1_per_μm_eV": 1.71, "onset_above_band_gap_eV": 0.02, "onset_of_direct_absorption_at_10_per_μm_eV": 1.71, "direct_absorption_at_589_nm_per_μm": 0.58, "efficiency_of_an_ideal_solar_cell_0.5_μm_thick_by_direct_absorption_percent": 20.6}, "structure": {"cell": {"a": 6.034, "b": 10.476, "c": 6.404, "beta": 108.2}, "sites": [["K", "2a", 0, 0, 0], ["K", "4g", 0, 0.3361, 0], ["Sr", "4h", 0, 0.1684, 0.5], ["Rh", "2d", 0, 0.5, 0.5], ["O", "4i", 0.2943, 0, 0.6833], ["O", "8j", 0.205, 0.3598, 0.6929]], "relaxed_in": "r²SCAN", "starting_structure": "a calculated one from the Alexandria database"}, "ground_state": {"method": "r²SCAN", "program": "dft", "energy_above_hull_meV_per_atom": 15, "magnetic_order": "antiferromagnetic"}, "notes_on_the_results": {"notes": ["Every transition is moved up by 1.37 eV, which makes the least direct gap 1.71 eV, as in HSE06. The band gap in HSE06 is 1.69 eV, and without phonons nothing is absorbed between the two.", "The transition across r²SCAN's least direct gap is weak: its Kane energy 2|p|²/m is 0.04 eV, as a mean over polarisations. No transition at that point up to 3.0 eV higher has a mean Kane energy of 1 eV. But absorption is strong just above that gap, so the transition across the least direct gap doesn't describe the edge.", "Some polarisation reaches 1 per μm at 1.71 eV, but from 2.31 to 2.56 eV none does, and only at 2.61 eV do they all. The first polarisation lies along b and the last along b, 0° apart. In between, the strongest absorption falls back to 0.01 per μm, at 2.06 eV.", "Up to 9 eV, the mean ε₂, smoothed by 0.1 eV, has peaks of 7.2 at 1.8 eV, 3.7 at 3.4 eV, 4.9 at 5.7 eV and 7.2 at 7.2 eV.", "Light of 589 nm lies above the direct gap, so the index there is the real part of a complex one, which we haven't tested and which can change fast with the wavelength. The mean index rises by 0.9400 from 656 to 486 nm, for an Abbe number of 0.9, which doesn't count, since the crystal absorbs at or near those wavelengths.", "Sunlight (AM1.5G) offers 22.9 mA/cm² above the band gap of 1.69 eV, of which a film 500 nm thick on a mirror, with no reflection at its front, absorbs 16.3. With only the radiative loss of a perfect absorber with that gap, a film's efficiency would be 20.6%. That is as uncertain as the absorption near the edge.", "The shift exceeds the gap that it corrects, so the strength of the absorption near the edge is uncertain. Where that absorption is strong, the index is uncertain too, even at long wavelengths. In a magnet one shift for all transitions is crude, and those within an ion's own shell, which colour many such crystals, are missing.", "A weaker band lies below the main absorption, and the onset at 1 per μm may be either's.", "HSE06 can hold up moments and open a false gap in a compound of a 4d or 5d metal that is really a metal, as many ruthenates and molybdates are.", "The remaining notes are on the crystal's structure and ground state.", "Without a U, the gap in r²SCAN of a compound with moments on an open d shell can be several times too narrow.", "The ground state leaves out spin–orbit coupling, which is strong on Rh, and can change or remove the moments, and with them the order and any gap."]}, "run_times": {"this_property": ["HSE06 single point with band energies (24 atoms, 24 k-points, bands at 8 k-points, spin-polarised): 68 s on 16 vCPUs (Intel Xeon).", "r²SCAN single point with independent-particle optics (24 atoms, 108 k-points, 209 bands, k·p interpolation between the k-points, spin-polarised): 88 s on 16 vCPUs (Intel Xeon).", "r²SCAN single point with independent-particle optics (24 atoms, 108 k-points, 1 k-point for the optics, 59 empty bands, spin-polarised): 82 s on 16 vCPUs (Intel Xeon).", "Together these used 63 vCPU-minutes."]}}